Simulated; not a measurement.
{"formula": "Ca2Ge(PO4)2·2H2O", "space_group": "P-1", "property": "band gap", "method": {"name": "HSE06, without phonons or spin–orbit coupling, but for the values that name the coupling", "program": "dft", "known_error": "In our tests on crystals other than halides to which it gave 4 to 6 eV, HSE06 missed 14 measured band gaps by 0.4 eV on average, nearly always too narrow, and 28 edges of absorption by as much, either way."}, "notes": ["Coordinates of k are in the reciprocal axes of the conventional cell."], "structure": {"cell": {"a": 5.585, "b": 5.939, "c": 6.584, "alpha": 91.21, "beta": 101.38, "gamma": 109.17}, "sites": [["Ca", "2i", 0.3404, 0.6098, 0.232], ["Ge", "1a", 0, 0, 0], ["H", "2i", 0.0755, 0.2911, 0.6409], ["H", "2i", 0.1913, 0.9203, 0.4518], ["P", "2i", 0.3513, 0.7418, 0.7679], ["O", "2i", 0.0719, 0.8332, 0.3197], ["O", "2i", 0.1181, 0.676, 0.8779], ["O", "2i", 0.3077, 0.5422, 0.5952], ["O", "2i", 0.3938, 0.9854, 0.6845], ["O", "2i", 0.4085, 0.2643, 0.0673]], "relaxed_in": "r²SCAN", "starting_structure": "a calculated one from the Open Quantum Materials Database"}, "values": {"band_gap_eV": 5.19, "gap_type": "indirect", "valence_top_at": "zone-boundary point k = (0.5, 0, 0)", "conduction_bottom_at": "zone-boundary point k = (0, 0, 0.5)", "least_direct_gap_eV": 5.46, "least_direct_gap_at": "zone-boundary point k = (0.5, 0, −0.5)", "band_gap_with_spin_orbit_eV": 5.18}, "ground_state": {"method": "r²SCAN", "program": "dft", "energy_above_hull_meV_per_atom": 75, "band_gap_eV": 4.28, "magnetic_order": "none"}, "notes_on_the_results": {"notes": ["The gap with spin–orbit coupling is HSE06's, less the 0.01 eV that the coupling takes from the gap in r²SCAN on this structure."]}, "run_times": {"this_property": ["HSE06 single point with band energies (19 atoms, 36 k-points, bands at 7 k-points): 8 s on 16 vCPUs (AMD EPYC).", "r²SCAN+SOC single point with band energies (19 atoms, 48 k-points, with a search for the band edges over many further k-points): 8 s on 16 vCPUs (AMD EPYC).", "Together these used 4.3 vCPU-minutes.", "Of these, the runs added for a study of the band edges with spin–orbit coupling (methods run: r²SCAN+SOC) used 2.1 vCPU-minutes.", "A calculation may also rest on runs that weren't added for it."]}}